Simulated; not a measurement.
{"formula": "FeRhPt6", "space_group": "P4/mmm", "property": "relaxed structure and formation energy", "method": {"name": "r²SCAN", "program": "dft", "known_error": "On magnetic metals in our tests, it missed measured formation enthalpies by 0.08 eV per atom and volumes by 2% on average. Its competing phases and elements may have used any of our builds. Put on one zero, their energies agreed within 0.13 meV per atom in nine of ten, but about one magnetic run in fifty ended in another state."}, "notes": ["A learned potential took the relaxation's first steps, and DFT finished it. No distortion of lower symmetry was looked for, except any that an order of spins or orbitals brings, so the crystal may be unstable against one.", "The values with spin–orbit coupling rest on a further run, with no atom moved and the spins started along c. All the others leave it out.", "The hull is built from a list of measured and predicted phases of these elements, in the same method. Most of those were relaxed by a learned potential and then loosely by DFT, which in a few left the potential's cell as it was.", "In our tests the cohesive energies of 22 transition metals missed by 0.4 eV per atom on average, and a compound carries its elements' errors in proportion.", "The states at the Fermi level are averaged over about 0.1 eV.", "A label such as Pt1 counts that element's sites, in the structure's order.", "The formation energy is relative to ferromagnetic bcc Fe, fcc Rh and fcc Pt.", "Our list of phases has no other structure of this formula, so none was compared.", "r²SCAN puts the magnetic metals Cr, Fe and Co too low in energy beside many of their compounds, so one that has been made can seem unstable, most of all where that element is among its competing phases. In our tests, the formation energies of CoSb, Co₂P, Zr₂Co, HfCo₂, FeGe, FeSi and Cr₃Si lay about 0.1 to 0.2 eV per atom above measured ones, but those of Pt's alloys with Cr or Fe (CrPt₃, FePt, FePt₃ and Fe₃Pt) lay about as far below.", "The magnetic orders were compared without spin–orbit coupling, which is strong on Rh, and can change which is lowest.", "r²SCAN can give a metal moments that are too large, or that the real one lacks, and can choose the wrong order."], "values": {"formation_energy_eV_per_atom": -0.146, "energy_above_hull_meV_per_atom": 32, "cohesive_energy_eV_per_atom": 5.67, "band_gap_eV": 0.0, "states_at_fermi_level_per_eV_per_atom": 0.99, "unenhanced_sommerfeld_coefficient_mJ_per_K2_per_mol_of_atoms": 2.34, "density_g_per_cm3": 18.59, "volume_Å3_per_atom": 14.84, "magnetic_order": "ferromagnetic", "kind_of_order_is_decided_in_this_method": true, "net_moment_μB_per_formula_unit": 6.84, "formation_energy_with_spin_orbit_eV_per_atom": -0.137, "band_gap_with_spin_orbit_eV": 0.0, "states_at_fermi_level_with_spin_orbit_per_eV_per_atom": 1.09, "dimensions_of_bonding": 3, "is_polar": false, "nearest_neighbours_Å": {"Pt–Pt": 2.73, "Fe–Pt": 2.74, "Rh–Pt": 2.76}, "neighbours": {"Fe": "12 Pt (8 at 2.74 and 4 at 2.76 Å) [cuboctahedron]", "Rh": "12 Pt (4 at 2.76 and 8 at 2.77 Å) [cuboctahedron]", "Pt1": "8 Pt at 2.76 Å, 2 Fe at 2.76 Å and 2 Rh at 2.76 Å [cuboctahedron]", "Pt2": "8 Pt (2 at 2.73, 4 at 2.76 and 2 at 2.79 Å), 2 Fe at 2.74 Å and 2 Rh at 2.77 Å [cuboctahedron]"}, "shortest_distances_of_other_pairs_Å": {"Fe–Fe": 3.88, "Rh–Rh": 3.88, "Fe–Rh": 3.91}, "lowest_mixture_of_other_formulas": [{"formula": "FePt5", "space_group": "Cmmm", "share_of_atoms": 0.583, "formation_energy_eV_per_atom": -0.225, "structure_is_from": "OQMD"}, {"formula": "FePt8", "space_group": "I4/mmm", "share_of_atoms": 0.25, "formation_energy_eV_per_atom": -0.168, "structure_is_from": "Alexandria"}, {"formula": "Rh3Pt", "space_group": "I4/mmm", "share_of_atoms": 0.167, "formation_energy_eV_per_atom": -0.023, "structure_is_from": "the Materials Project"}], "energy_above_that_mixture_meV_per_atom": 32}, "structure": {"cell": {"a": 5.529, "c": 3.884}, "sites": [["Fe", "1a", 0, 0, 0], ["Rh", "1c", 0.5, 0.5, 0], ["Pt", "2f", 0, 0.5, 0], ["Pt", "4k", 0.2473, 0.2473, 0.5]], "relaxed_in": "r²SCAN", "before_relaxation": {"source": "a calculated one from the Alexandria database", "space_group": "P4/mmm", "cell": {"a": 5.584, "c": 3.886}, "sites": [["Fe", "1a", 0, 0, 0], ["Rh", "1c", 0.5, 0.5, 0], ["Pt", "2f", 0, 0.5, 0], ["Pt", "4k", 0.2469, 0.2469, 0.5]]}}, "run_times": {"relaxation_and_ground_state": ["The learned potential PET-OMat, first guess at the structure, which DFT may not use (8 atoms): 7 s on 4 vCPUs (AMD EPYC).", "r²SCAN single point, 10 runs: from 9 s (8 atoms, 72 k-points, spin-polarised) to 32 s (8 atoms, 784 k-points, spin-polarised) on 4 vCPUs (AMD EPYC), summing to 3.3 min.", "r²SCAN single point, 4 runs (spin-polarised): from 20 s (16 atoms, 392 k-points) to 43 s (32 atoms, 96 k-points, light settings) on 16 vCPUs (AMD EPYC), summing to 1.8 min.", "r²SCAN relaxation, 2 runs (spin-polarised, 5 steps): 12 s (8 atoms, 300 k-points) and 16 s (16 atoms, 150 k-points) on 16 vCPUs (AMD EPYC).", "r²SCAN single point with band energies (8 atoms, 784 k-points, bands at 194 k-points, spin-polarised): 27 s on 16 vCPUs (AMD EPYC).", "r²SCAN single point with density of states (8 atoms, 250 k-points, 2,000-point k-mesh for the density of states, spin-polarised): 16 s on 16 vCPUs (AMD EPYC).", "r²SCAN+SOC single point with density of states (8 atoms, 250 k-points, 2,000-point k-mesh for the density of states): 38 s on 16 vCPUs (AMD EPYC).", "Together these used 72 vCPU-minutes."]}}